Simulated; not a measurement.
{"formula": "ZnMo2O7", "space_group": "P2_1", "property": "band gap", "method": {"name": "HSE06, without phonons or spin–orbit coupling, but for the values that name the coupling", "program": "dft"}, "notes": ["HSE06's band edges were sought on its k-mesh, at points where the ground state's bands lie at or near their edges, and where its own levels pointed to a narrower gap. So a place that symmetry doesn't fix is usually taken from those bands, and is only rough.", "Coordinates of k are in the reciprocal axes of the conventional cell."], "caution": "The crystal's structure or ground state is in some doubt; see the notes after the results.", "structure": {"cell": {"a": 5.778, "b": 6.859, "c": 8.021, "beta": 109.59}, "sites": [["Zn", "2a", -0.1157, 0, 0.1164], ["Mo", "2a", 0.0175, 0.5234, 0.289], ["Mo", "2a", 0.5367, 0.4662, 0.714], ["O", "2a", 0.02, 0.4342, 0.0816], ["O", "2a", 0.1997, 0.0982, 0.2811], ["O", "2a", 0.1888, 0.8834, 0.6582], ["O", "2a", 0.1098, 0.2589, 0.7372], ["O", "2a", 0.304, 0.491, 0.4921], ["O", "2a", 0.3637, 0.7299, 0.2418], ["O", "2a", 0.4374, 0.5592, 0.8848]], "relaxed_in": "r²SCAN", "starting_structure": "a calculated one from the Materials Project"}, "values": {"band_gap_eV": 4.83, "gap_type": "indirect", "valence_top_at": "Γ", "conduction_bottom_at": "near k = (0.42, 0.33, 0.03)", "least_direct_gap_eV": 4.91, "least_direct_gap_at": "near k = (0.18, 0.12, 0.15)", "band_gap_with_spin_orbit_eV": 4.81}, "ground_state": {"method": "r²SCAN", "program": "dft", "energy_above_hull_meV_per_atom": 70, "band_gap_eV": 3.74, "magnetic_order": "none"}, "notes_on_the_results": {"notes": ["The gap with spin–orbit coupling is HSE06's, less the 0.02 eV that the coupling takes from the gap in r²SCAN on this structure.", "The remaining notes are on the crystal's structure and ground state.", "The crystal's relaxation moved far from the starting structure."], "on_the_method": {"known_error": "In our tests on 35 oxides of early transition metals to which it gave over 4 eV, HSE06's gap was always wider than the measured one, mostly an edge of absorption, by 1.0 eV on average."}}, "run_times": {"this_property": ["HSE06 single point with band energies (20 atoms, 24 k-points, bands at 6 k-points): 45 s on 16 vCPUs (AMD EPYC).", "r²SCAN+SOC single point with band energies (20 atoms, 36 k-points, with a search for the band edges over many further k-points): 87 s on 16 vCPUs (AMD EPYC).", "Together these used 35 vCPU-minutes.", "Of these, the runs added for a study of the band edges with spin–orbit coupling (methods run: r²SCAN+SOC) used 23 vCPU-minutes.", "A calculation may also rest on runs that weren't added for it."]}}